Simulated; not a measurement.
{"material": "amorphous SiO₂/largely crystalline HfO₂ with an oxide layer of 50% B and 50% Sc, at 10.9×10¹⁴ cations/cm²", "family": "thinner and thicker dipole layers between amorphous silica and largely crystalline hafnia", "design": {"dopant": "Sc", "codopant": "B", "share": 50, "cations": 12}, "added_cations_1e14_per_cm2": {"B": 5.44, "Sc": 5.44}, "method": "Learned potentials made this structure. NEP89 quenched the two films, and PET-MAD relaxed them, and then, with every mass set to 25 u, melted the middle of the stack at 5000 K, held it at 3200 K for 4.5 ps, cooled it to 1400 K in 9 ps and then to 100 K, and relaxed it. r²SCAN at 500 eV (PAW, Γ point, dipole correction) then relaxed it for up to 12 steps, towards 0.12 eV/Å. Atoms tagged 0 stayed where the potentials put them, and those tagged 2 moved as one body. The undoped stacks' and crystalline oxides' values were calculated beforehand in the DFT code, with the same PAW files. A threshold shift is the vacuum step of a blank, which is the same stack with a layer of HfO₂, less this stack's. The blank's layer has as many cations as this one. What HSE06 adds to the blank is taken from a blank with eight. No cell was tested for whether bonds still join the silica to the hafnia.", "check_against_measurements": "At this dose the method failed its check. With La, Al and Y, mean shifts from the blank were 0.37 V off, where predicting no shift gives 0.29, though the three came out in the measured order. From the stack with no layer, which wasn't the check's zero, they were 0.20 V off. The measured values were interpolated or scaled from other doses, and the other elements and quantities are unchecked at this one. No measured shift was compared for B. Measured with Sc alone, in other stacks: −0.05 V for a whole film of its oxide, with fixed charge taken out (Adachi et al., ECS Transactions 11(4), 157, 2007).", "limits": "There is no silicon channel, gate metal or fixed charge, and the layer was put at the interface by hand. The potentials have no explicit long-range electrostatics. PET-MAD's energies favour large dipoles more than r²SCAN's do, so it probably exaggerates differences between layers. The slab's free faces can set its gap. The melt's height is fixed by an assumed volume for each oxide, which the added thickness mostly repeats.", "note": "This is one small glass. Its step scatters from glass to glass by 0.6 to 1.2 V, depending on the layer, so only the mean of many is a prediction. A state's shares are as the DFT code divides it among the atoms, and another division would give other shares.", "zero_of_the_shifts": "The blank only adds HfO₂ to HfO₂, which should shift nothing, yet its vacuum step lies 0.41 ± 0.05 V from that of the stack with no layer, for an unknown cause. So the zero of these shifts is unsure by about that much, and those from the blank were mostly more negative than the measured ones. This layer's mean shift is negative from the blank and positive from the stack with no layer, so the calculation doesn't show which way it moves a threshold.", "threshold_shift_of_all_cells_V": {"mean": -0.246, "standard_error": 0.081, "cells": 127, "mean_from_the_stack_with_no_layer": 0.161}, "r2SCAN": {"vacuum_step_hafnia_less_silica_eV": -1.901, "slab_gap_eV": 3.985, "highest_filled_state_shares": {"O": 0.93, "Si": 0.0, "Hf": 0.01, "B": 0.04, "Sc": 0.02}, "lowest_empty_state_shares": {"O": 0.39, "Si": 0.0, "Hf": 0.6, "B": 0.0, "Sc": 0.01}, "threshold_shift_V": 0.153, "largest_force_left_eV_per_angstrom": 0.366, "dopants": {"B": {"effective_coordination_number": 2.78, "oxygen_bond_angstrom": 1.355, "share_of_its_oxygens_on_Si": 0.0, "share_of_its_oxygens_on_Hf": 0.5}, "Sc": {"effective_coordination_number": 5.22, "oxygen_bond_angstrom": 2.109, "share_of_its_oxygens_on_Si": 0.28, "share_of_its_oxygens_on_Hf": 0.55}}, "Si_O_Si_bridges": 44, "oxygens_on_one_Si": 8, "O_O_bonds": 0}, "structure_from_the_learned_potentials": {"cell_angstrom": [10.5, 10.5, 30.0], "elements": "O Si O O O Si Si Si Si O O Si O O O O Si O O O O O O Si O Si O O O O O Si O O O O Si O O Si O O Si O Si Si O O O Si Si Si Si O Si Si O Si O O O Si Si O O O O O O O O O O Hf O O O Hf Hf Hf O O O Hf O O O O Hf Hf Hf Hf O Hf Hf O O O O O Hf Hf O O O Hf Hf Hf O O O O O O O Hf O O O O O O O Hf O O Hf Hf Hf O O Hf O O O O Hf O O O O O O Hf B B O O O O O O Sc O O B O O O Sc B O B O O O B Sc O Sc Sc O O Sc", "tags": "100111011111110000011000110101110111101010111000010100011101000001110001222211122121211111112122112221212221222211121112211212122111221122112212111111111111111111111111111111", "positions_angstrom": [[4.786, 9.695, 12.214], [4.524, 10.298, 6.009], [1.972, 4.996, 6.555], [3.538, 0.151, 10.072], [1.663, 4.264, 10.838], [0.924, 3.775, 12.2], [3.104, 3.962, 7.125], [9.56, 6.199, 12.139], [5.729, 8.799, 11.279], [0.862, 8.391, 10.559], [8.137, 6.076, 12.915], [0.565, 8.683, 12.132], [3.091, 1.107, 12.696], [7.456, 2.647, 10.284], [4.598, 0.019, 7.647], [3.506, 0.895, 5.346], [0.924, 6.164, 7.02], [7.426, 4.479, 6.402], [9.435, 8.549, 8.719], [10.112, 4.704, 12.266], [7.33, 9.054, 11.525], [1.912, 10.171, 6.95], [0.801, 6.593, 8.589], [9.848, 1.529, 6.353], [1.761, 4.068, 13.603], [7.004, 4.995, 12.463], [3.828, 8.836, 5.785], [7.954, 1.001, 12.319], [4.62, 3.964, 6.458], [2.341, 0.626, 17.435], [4.041, 5.217, 10.976], [10.394, 7.529, 9.559], [3.237, 8.404, 8.303], [5.488, 1.625, 11.698], [5.553, 5.273, 13.111], [3.439, 3.27, 15.426], [3.937, 1.236, 11.272], [7.57, 10.186, 7.602], [7.23, 3.409, 12.819], [2.565, 8.672, 6.829], [9.829, 9.767, 12.264], [9.697, 3.078, 6.76], [6.997, 2.174, 11.77], [5.428, 7.27, 11.621], [4.467, 6.131, 12.23], [2.15, 1.126, 6.229], [9.974, 0.565, 7.666], [9.91, 5.659, 6.636], [6.497, 2.114, 6.989], [3.156, 4.145, 10.179], [7.138, 0.727, 6.419], [8.454, 10.21, 11.504], [8.919, 4.444, 7.108], [8.658, 4.427, 8.726], [4.135, 9.626, 8.932], [7.34, 4.122, 9.623], [5.434, 9.004, 9.686], [1.876, 3.491, 15.175], [6.092, 4.233, 8.604], [1.737, 9.463, 12.881], [2.488, 2.455, 7.124], [8.942, 10.105, 8.484], [6.124, 3.7, 7.061], [1.508, 7.546, 6.346], [8.492, 1.073, 5.574], [7.068, 5.124, 10.841], [8.768, 0.158, 9.985], [9.465, 6.661, 10.579], [3.309, 4.565, 8.59], [6.03, 0.002, 5.473], [0.724, 1.404, 5.496], [3.564, 2.62, 10.464], [3.624, 2.77, 22.836], [5.374, 3.887, 23.118], [0.128, 5.297, 22.636], [5.368, 5.258, 24.587], [0.595, 9.827, 15.538], [8.818, 8.651, 18.724], [6.948, 5.521, 20.564], [7.127, 1.304, 24.227], [7.125, 0.047, 22.645], [7.001, 9.579, 18.859], [1.873, 0.008, 24.599], [5.398, 2.89, 19.018], [7.122, 8.021, 22.828], [5.451, 9.449, 21.07], [1.759, 9.314, 20.964], [0.319, 9.618, 18.656], [10.266, 5.874, 17.168], [3.535, 0.201, 20.589], [0.338, 5.427, 20.485], [0.385, 0.771, 16.975], [3.613, 5.298, 22.636], [8.91, 2.936, 19.333], [8.878, 3.886, 23.121], [8.871, 5.26, 24.588], [5.075, 1.431, 20.318], [5.41, 4.057, 20.972], [8.88, 0.008, 24.597], [5.375, 0.008, 24.601], [5.372, 9.138, 23.128], [3.588, 5.216, 20.48], [3.621, 0.046, 22.644], [3.863, 0.557, 15.532], [0.127, 2.771, 22.838], [3.618, 6.549, 24.221], [1.875, 3.888, 23.124], [0.182, 0.429, 20.452], [0.126, 0.048, 22.64], [0.121, 8.022, 22.831], [5.378, 2.451, 24.647], [1.867, 7.701, 24.651], [8.876, 4.451, 20.9], [0.026, 7.044, 19.054], [3.967, 4.267, 18.826], [3.626, 1.301, 24.227], [7.038, 4.473, 18.847], [2.052, 6.633, 20.524], [2.899, 6.977, 17.997], [1.877, 2.45, 24.654], [5.372, 7.698, 24.649], [5.135, 6.596, 20.535], [0.647, 7.419, 16.086], [7.12, 6.551, 24.217], [1.958, 1.329, 20.543], [7.117, 5.297, 22.632], [5.572, 8.27, 19.435], [8.873, 9.139, 23.124], [0.127, 1.3, 24.228], [9.018, 1.638, 20.861], [5.308, 7.006, 17.765], [1.847, 8.187, 19.231], [7.129, 2.772, 22.834], [8.868, 7.701, 24.648], [8.651, 2.341, 16.68], [1.813, 4.169, 20.97], [1.87, 9.139, 23.124], [3.62, 8.022, 22.837], [6.822, 0.982, 15.929], [3.704, 9.213, 19.166], [1.871, 5.259, 24.598], [8.876, 2.451, 24.654], [8.984, 9.489, 20.679], [0.12, 6.553, 24.221], [3.52, 0.902, 16.832], [5.997, 7.689, 14.993], [2.483, 8.433, 15.145], [0.071, 7.286, 12.853], [8.729, 4.699, 16.416], [8.839, 0.032, 17.062], [7.532, 7.244, 19.766], [10.312, 4.508, 18.733], [7.166, 0.406, 20.509], [0.498, 2.227, 12.231], [3.971, 6.142, 16.034], [7.997, 3.529, 16.381], [6.637, 3.701, 16.282], [0.992, 2.075, 15.326], [4.504, 1.711, 17.496], [5.207, 2.24, 15.627], [1.206, 8.605, 15.604], [10.4, 1.702, 18.74], [7.979, 1.005, 16.562], [7.234, 1.902, 19.036], [6.789, 6.757, 15.282], [1.214, 4.782, 15.982], [4.02, 6.689, 17.255], [3.694, 9.654, 13.87], [8.59, 7.085, 17.372], [1.193, 0.905, 13.413], [6.973, 5.832, 17.029], [5.278, 8.663, 14.702], [3.271, 6.659, 13.14], [2.415, 6.383, 14.907]]}, "structure_after_r2SCAN": {"cell_angstrom": [10.5, 10.5, 30.0], "elements": "O Si O O O Si Si Si Si O O Si O O O O Si O O O O O O Si O Si O O O O O Si O O O O Si O O Si O O Si O Si Si O O O Si Si Si Si O Si Si O Si O O O Si Si O O O O O O O O O O Hf O O O Hf Hf Hf O O O Hf O O O O Hf Hf Hf Hf O Hf Hf O O O O O Hf Hf O O O Hf Hf Hf O O O O O O O Hf O O O O O O O Hf O O Hf Hf Hf O O Hf O O O O Hf O O O O O O Hf B B O O O O O O Sc O O B O O O Sc B O B O O O B Sc O Sc Sc O O Sc", "tags": "100111011111110000011000110101110111101010111000010100011101000001110001222211122121211111112122112221212221222211121112211212122111221122112212111111111111111111111111111111", "positions_angstrom": [[4.85, 9.593, 12.139], [4.524, 10.298, 6.009], [1.972, 4.996, 6.555], [3.519, 0.155, 10.037], [1.48, 4.142, 10.491], [0.819, 3.692, 11.901], [3.104, 3.962, 7.125], [9.529, 6.14, 12.08], [5.779, 8.711, 11.196], [0.855, 8.342, 10.552], [8.137, 5.951, 12.917], [0.573, 8.621, 12.128], [3.083, 1.134, 12.562], [7.47, 2.616, 10.27], [4.598, 0.019, 7.647], [3.506, 0.895, 5.346], [0.924, 6.164, 7.02], [7.426, 4.479, 6.402], [9.435, 8.549, 8.719], [10.013, 4.611, 12.078], [7.376, 8.96, 11.484], [1.912, 10.171, 6.95], [0.801, 6.593, 8.589], [9.848, 1.529, 6.353], [1.842, 4.095, 13.091], [6.977, 4.936, 12.432], [3.828, 8.836, 5.785], [7.907, 0.929, 12.3], [4.62, 3.964, 6.458], [2.782, 1.282, 17.15], [3.816, 5.224, 11.052], [10.372, 7.513, 9.55], [3.237, 8.404, 8.303], [5.468, 1.562, 11.613], [5.539, 5.255, 13.071], [3.717, 3.812, 14.894], [3.91, 1.294, 11.154], [7.57, 10.186, 7.602], [7.078, 3.319, 12.826], [2.565, 8.672, 6.829], [9.843, 9.735, 12.262], [9.697, 3.078, 6.76], [6.975, 2.098, 11.718], [5.435, 7.176, 11.479], [4.447, 6.135, 12.208], [2.15, 1.126, 6.229], [9.974, 0.565, 7.666], [9.91, 5.659, 6.636], [6.497, 2.114, 6.989], [3.059, 4.165, 10.131], [7.138, 0.727, 6.419], [8.469, 10.152, 11.491], [8.919, 4.444, 7.108], [8.658, 4.427, 8.726], [4.135, 9.626, 8.932], [7.346, 4.087, 9.601], [5.463, 9.01, 9.63], [2.134, 3.868, 14.674], [6.092, 4.233, 8.604], [1.771, 9.402, 12.83], [2.488, 2.455, 7.124], [8.942, 10.105, 8.484], [6.124, 3.7, 7.061], [1.508, 7.546, 6.346], [8.492, 1.073, 5.574], [7.05, 5.066, 10.828], [8.767, 0.15, 9.987], [9.396, 6.659, 10.54], [3.309, 4.565, 8.59], [6.03, 0.002, 5.473], [0.724, 1.404, 5.496], [3.574, 2.672, 10.397], [4.062, 3.476, 22.324], [5.812, 4.593, 22.605], [0.565, 6.003, 22.123], [5.805, 5.964, 24.074], [1.107, 10.273, 15.224], [9.234, 9.245, 18.262], [7.383, 6.195, 20.042], [7.565, 2.01, 23.714], [7.563, 0.753, 22.133], [7.466, 10.257, 18.403], [2.311, 0.714, 24.086], [5.835, 3.57, 18.467], [7.559, 8.727, 22.316], [5.877, 10.2, 20.582], [2.197, 9.964, 20.43], [0.744, 10.214, 18.188], [10.516, 6.426, 16.702], [3.946, 0.888, 20.057], [0.773, 6.092, 19.982], [0.805, 1.295, 16.621], [4.05, 6.004, 22.123], [9.331, 3.587, 18.875], [9.316, 4.592, 22.608], [9.309, 5.966, 24.075], [5.46, 2.134, 19.779], [5.852, 4.743, 20.466], [9.317, 0.714, 24.085], [5.812, 0.715, 24.088], [5.81, 9.845, 22.615], [4.042, 5.898, 19.975], [4.059, 0.752, 22.131], [4.215, 1.156, 15.193], [0.564, 3.477, 22.326], [4.056, 7.255, 23.709], [2.313, 4.594, 22.612], [0.601, 1.074, 19.984], [0.564, 0.754, 22.127], [0.558, 8.728, 22.318], [5.816, 3.157, 24.134], [2.305, 8.407, 24.138], [9.304, 5.127, 20.41], [0.457, 7.659, 18.569], [4.435, 4.976, 18.319], [4.064, 2.007, 23.714], [7.463, 5.155, 18.311], [2.504, 7.307, 20.005], [3.459, 7.494, 17.488], [2.315, 3.156, 24.142], [5.81, 8.404, 24.136], [5.58, 7.287, 20.07], [1.079, 7.878, 15.759], [7.557, 7.257, 23.704], [2.357, 1.997, 20.118], [7.555, 6.003, 22.119], [6.044, 8.975, 19.011], [9.31, 9.845, 22.611], [0.564, 2.006, 23.715], [9.44, 2.319, 20.405], [5.908, 7.698, 17.412], [2.32, 8.816, 18.71], [7.566, 3.478, 22.321], [9.306, 8.407, 24.135], [8.992, 2.901, 16.181], [2.262, 4.859, 20.457], [2.308, 9.845, 22.612], [4.058, 8.728, 22.324], [7.163, 1.527, 15.502], [4.156, 9.819, 18.683], [2.309, 5.965, 24.085], [9.314, 3.157, 24.141], [9.428, 10.165, 20.21], [0.558, 7.259, 23.708], [3.921, 1.571, 16.469], [6.552, 8.586, 14.697], [3.024, 8.843, 15.113], [0.025, 7.221, 12.804], [9.046, 5.249, 15.888], [9.242, 0.594, 16.551], [8.014, 7.957, 19.411], [10.719, 5.12, 18.258], [7.599, 1.096, 20.016], [0.42, 2.141, 12.026], [4.855, 6.468, 15.816], [8.331, 4.068, 15.871], [6.967, 4.248, 15.78], [1.295, 2.454, 15.001], [4.913, 2.431, 17.015], [5.57, 2.801, 15.039], [1.7, 9.032, 15.321], [10.79, 2.32, 18.282], [8.347, 1.563, 16.078], [7.666, 2.57, 18.556], [7.369, 7.635, 14.772], [1.55, 5.202, 15.505], [4.695, 7.213, 16.941], [3.964, 10.064, 13.782], [8.909, 7.624, 16.97], [1.181, 0.876, 13.236], [7.209, 6.38, 16.356], [5.732, 9.511, 14.678], [3.373, 6.748, 13.206], [2.987, 6.7, 15.08]]}, "run_times": ["melt and quench of 2 cells with the learned potential PET-MAD, 64 runs (174 atoms): 3,039 to 5,379 s each on 4 vCPUs (AMD EPYC).", "r²SCAN relaxation, 127 runs (174 atoms): 98 to 826 s each on 16 vCPUs (AMD EPYC, Intel Xeon).", "HSE06 single point, 4 runs (174 atoms): 584 to 919 s each on 16 vCPUs (AMD EPYC, Intel Xeon)."]}